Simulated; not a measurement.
{"fragment": "O2", "formula": "O2", "face": "D0₂₃-ZrAl₃(110)", "about": "Part of a network of reactions for the thermal atomic layer deposition of ZrAl3 on itself. The slab was cut from the crystal at rev-vdW-DF2's lattice (a = 4.007, c = 17.296 Å), and is 8.6 Å thick, with its lowest 57% of atoms held and Al outermost. In rev-vdW-DF2 it had the lowest surface energy of 26 endings of 5 low-index faces that aren't polar, each in its smallest cell, at chemical potentials midway between those of the film's equilibria with its two neighbouring solids. In rev-vdW-DF2's tests of this slab with Cl, CO and an adatom, a finer k-mesh than the energies' moved an energy of adsorption by up to 0.03 eV (1.9%), a wider cell (where the site was the same) by 0.01 eV (0.7%), and more held layers by 0.05 eV (3.6%), where the percentages are of those energies' mean size. The film is taken to be this form of the crystal, though it may grow in another, or be amorphous.", "method": "Plane-wave PAW DFT. rev-vdW-DF2 made the structures and vibrations, from starts that learned potentials proposed, and r²SCAN+rVV10, optB88-vdW and RPBE are single points on those structures. optB88-vdW is close kin to rev-vdW-DF2, so their agreement shows little, and RPBE has no dispersion, so it binds large fragments too weakly. A star marks what is adsorbed. Each fragment is alone in its cell on a clean face, where a film that grows is crowded and rough. Energies are electronic, with no zero-point energy unless they say so. The slab is Al66Zr18, with its lowest 48 atoms held, in a cell of 1.47 nm² by 22.5 Å, with a dipole correction. Its k-mesh is 2×2 shifted for structures and 3×3 shifted for energies, which are extrapolated from a Gaussian smearing of 0.2 eV. Each energy had a search for lower electronic states. rev-vdW-DF2's also tested for a magnet, and the other methods have spin only where it found one. Free molecules and solids were relaxed in rev-vdW-DF2 too, in cells and meshes of their own, and each method has one cutoff for them and the slab. Atoms count as bonded within 1.22 times the sum of their covalent radii plus 0.1 Å, and hollows of different stacking aren't told apart. Wavenumbers are with the slab held still, so by the reduced mass the stretch of a bond to one of its atoms is too low, by up to about half where that atom is much the lighter.", "search": "The learned potential PET-MAD relaxed 40 starts, which were made by bringing the free molecule down onto the face, and as that could put its centre on the slab, 24 more that were docked. It then tried 16 changes to the lowest. Another learned potential relaxed 48 more starts. DFT relaxed 3 of the proposed structures.", "known_errors": ["Against 9 binding energies of H, O and small molecules on Ru, Rh and Ir, derived from measurements, the mean absolute error was 0.33 eV (29% of the mean size) in rev-vdW-DF2, 0.49 (43%) in r²SCAN+rVV10, 0.33 (29%) in optB88-vdW and 0.29 (25%) in RPBE. In rev-vdW-DF2, all of them were too strong. RPBE's error is mostly that of NH₃ and two alkanes, which it binds too weakly or not at all. In rev-vdW-DF2, 7 differences between them of over 0.2 eV (0.61 on average) were 25% off, and 100% had the right sign. So rev-vdW-DF2 missed our pass mark (0.2 eV and 25%, with differences under 50% off and 85% right in sign). Trends between faces are barely tested. No measured case had a halogen, a precursor or a large ligand, or was on Mo or a compound.", "A random 75 early fragments were searched again, about three times as hard and from another seed. In rev-vdW-DF2 that found a state over 0.1 eV lower (3% of a mean formation energy) in 6 of them, by at most 0.8 eV. The larger ones among them had had about 50 to 65 starts on PET-MAD, where later ones have 112."], "first_starts_that_became_something_else_on_PET-MAD": {"2 O*": 32}, "outcome": "No minimum was found in which it stays whole. In rev-vdW-DF2 the lowest of its starts relaxed to 2 O*.", "run_times": ["a search for a fragment's poses with the learned potential PET-MAD (86 atoms): 403 s on 16 vCPUs (Intel Xeon).", "relaxations with a learned potential, and not DFT (86 atoms): 9 s on one shared H100.", "rev-vdW-DF2 relaxation of a slab, 4 runs (84 to 86 atoms): 34 to 455 s each on 16 vCPUs (AMD EPYC, Intel Xeon).", "rev-vdW-DF2 single point on a slab, with a search for lower electronic states, 2 runs (84 atoms): 20 to 526 s each on 16 vCPUs (AMD EPYC, Intel Xeon).", "r²SCAN+rVV10 single point on a slab, with a search for lower electronic states (84 atoms): 74 s on 16 vCPUs (AMD EPYC).", "optB88-vdW single point on a slab, with a search for lower electronic states (84 atoms): 95 s on 16 vCPUs (Intel Xeon).", "RPBE single point on a slab, with a search for lower electronic states (84 atoms): 25 s on 16 vCPUs (AMD EPYC)."]}